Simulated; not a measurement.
{"material": "Ni(111) on WO₃(001) (monoclinic tungsten trioxide structure)", "family": "metal films on oxides and halides", "design": {"metal": "Ni(111)", "substrate": "WO3(001)"}, "interface": "Ni(111) on WO₃(001) (monoclinic tungsten trioxide structure)", "metal_structure": "fcc", "model": "A clean film on a clean face, at 0 K. It is strained to a common cell with at least six of its atoms to a layer, and never to a smaller one or a multiple of that, even where the two lattices match, so it usually meets the face at many different sites. The work of adhesion is the work to part them, or twice the metal's surface energy if that is less. The contact angle follows from it by the Young–Dupré equation.", "method": "r²SCAN+rVV10 with PAW at 450 eV, in the DFT code. The learned potential PET-MAD searched for the face's reconstruction and the film's placing, and DFT relaxed the lowest that it found, with the ceramic's lower half held and the film's outer layers rigid. There is no dipole correction. Each material's crystal and surface energy, and an insulator's band edges, were calculated once beforehand, and aren't among this design's timed runs.", "check_against_measurements": {"summary": "The work of adhesion was compared with published wetting, mostly read at second hand (Harding 1970, Ogino 1973, Li 1992, Gladkikh 2015, and others). Nearly all is of liquid drops, whose works were divided by 0.78, the median ratio of the liquids' measured tensions to the calculated surface energies. On 46 pairs, changes were 0.73 J/m² off, against 0.84 for predicting none, but changes of substrate alone were no better than predicting none, and Fe, Co and Ni on silica came out about 1 J/m² too low. So the least change is supported only for a change of metal. A single contact angle, fitted to all pairs, does better, at 0.60. Pairs that reacted in the laboratory were left out, though some are allowed here, such as Ti on MgO. The angle was not scored, and the height and the barrier are unchecked. Three pairs that were found later, on Y₂O₃ and BaTiO₃, were missed by 0.4 to 0.6 J/m², and leave those figures nearly as they are. Only 16 of the listed crystals were compared, so the rest are unchecked, as are films of Sb, Bi and compounds.", "properties": {"work of adhesion": {"bar": "missed, with an error in a change of 0.73 J/m² where at most 0.45 was allowed, and 73% of signs right where 80% were needed", "least_change_taken_as_resolved": "0.8 J/m²"}}, "failed": {"a work of adhesion's change between two substrates": "an error in a change of 0.68 J/m², against a bar of 0.45 and 0.60 for predicting no change"}}, "warnings": ["A barrier below about 1 eV may be no barrier at all, since r²SCAN's Fermi level stops near its own conduction edge, which lies up to 0.8 eV below HSE06's.", "The pair was screened for reactions by a potential with no spin, which can miss this metal's.", "There is no Hubbard U, and no spin unless the metal is a magnet, so electrons that pass to the oxide's cations are poorly described."], "work_of_adhesion_J_per_m2": 0.96, "work_to_part_J_per_m2": 0.96, "work_to_part_before_sides_relax_J_per_m2": 1.71, "work_to_part_by_PET_MAD_J_per_m2": 0.62, "given_back_as_sides_relax_J_per_m2": {"film": 0.04, "ceramic": 0.71}, "contact_angle_degrees": 128, "metal_surface_energy_J_per_m2": 2.47, "ceramic_surface_energy_mean_of_both_faces_J_per_m2": 0.64, "first_layer_above_highest_ceramic_atom_angstrom": 1.37, "first_layer_to_nearest_ceramic_atom": {"Ni–O": {"least_angstrom": 1.92, "mean_angstrom": 2.5, "film_atoms": 21, "film_atoms_near_the_least": 11, "near_means_within_angstrom": 0.35}, "Ni–W": {"least_angstrom": 3.31, "mean_angstrom": 3.73, "film_atoms": 21, "film_atoms_near_the_least": 9, "near_means_within_angstrom": 0.35}}, "in_the_top_angstrom_of_a_cell_of_the_bare_face": "2 O", "area_angstrom2": 108.2, "film_principal_strains": [0.037, -0.0453], "angle_as_laid_between_film_shortest_in_plane_bond_and_face_shortest_repeat_degrees": 0.0, "k_mesh": [4, 2, 1], "electron_barrier_with_HSE06_edges_eV": 0.21, "ceramic_HSE06_gap_on_its_mesh_eV": 3.1, "barrier_range_over_the_middle_atoms_eV": 0.44, "barrier_definition": "The bulk's HSE06 conduction edge, lined up on the electrostatic potential at the slab's middle atoms, less the slab's r²SCAN+rVV10 Fermi level. The range is the span of those atoms' line-ups. That span is between single sites of a thin, relaxed slab, and isn't the mean's error. In 173 test designs the innermost atoms alone moved the mean by at most about 0.25 eV.", "bulk_HSE06_and_r2SCAN_edges_seconds_on_16_CPUs": 1172, "crystals": ["WO₃ is indexed in P21/c, with a = 7.277 Å, b = 7.432 Å, c = 10.402 Å, β = 132.9°, as DFT relaxed it. It started from the Crystallography Open Database's entry 2106382, which PET-MAD relaxed first."], "structure_relaxed_by_PET_MAD": {"cell_angstrom": [[7.277, 0.0, 0.0], [0.0, 14.865, 0.0], [0.0, 0.0, 34.143]], "elements": ["O", "O", "O", "O", "O", "O", "O", "O", "O", "O", "W", "W", "W", "W", "O", "O", "O", "O", "W", "W", "W", "W", "O", "O", "O", "O", "O", "O", "O", "O", "O", "O", "O", "O", "O", "O", "O", "O", "O", "O", "O", "O", "W", "W", "W", "W", "O", "O", "O", "O", "W", "W", "W", "W", "O", "O", "O", "O", "O", "O", "O", "O", "O", "O", "O", "O", "O", "O", "O", "O", "O", "O", "O", "O", "W", "W", "W", "W", "O", "O", "O", "O", "W", "W", "W", "W", "O", "O", "O", "O", "O", "O", "O", "O", "O", "O", "O", "O", "O", "O", "O", "O", "O", "O", "O", "O", "W", "W", "W", "W", "O", "O", "O", "O", "W", "W", "W", "W", "O", "O", "O", "O", "O", "O", "O", "O", "O", "O", "Ni", "Ni", "Ni", "Ni", "Ni", "Ni", "Ni", "Ni", "Ni", "Ni", "Ni", "Ni", "Ni", "Ni", "Ni", "Ni", "Ni", "Ni", "Ni", "Ni", "Ni", "Ni", "Ni", "Ni", "Ni", "Ni", "Ni", "Ni", "Ni", "Ni", "Ni", "Ni", "Ni", "Ni", "Ni", "Ni", "Ni", "Ni", "Ni", "Ni", "Ni", "Ni", "Ni", "Ni", "Ni", "Ni", "Ni", "Ni", "Ni", "Ni", "Ni", "Ni", "Ni", "Ni", "Ni", "Ni", "Ni", "Ni", "Ni", "Ni", "Ni", "Ni", "Ni", "Ni", "Ni", "Ni", "Ni", "Ni", "Ni", "Ni", "Ni", "Ni", "Ni", "Ni", "Ni", "Ni", "Ni", "Ni", "Ni", "Ni", "Ni", "Ni", "Ni", "Ni"], "positions_angstrom": [[2.496, 3.862, 5.516], [2.496, 11.294, 5.516], [5.544, 0.292, 5.5], [5.544, 7.724, 5.5], [6.014, 5.604, 7.262], [6.014, 13.036, 7.262], [0.443, 0.199, 7.166], [0.443, 7.631, 7.166], [0.349, 3.53, 7.195], [0.349, 10.962, 7.195], [5.916, 3.893, 7.898], [5.916, 11.325, 7.898], [2.147, 7.356, 7.901], [2.147, 14.789, 7.901], [2.436, 1.771, 7.266], [2.436, 9.203, 7.266], [1.993, 5.554, 7.687], [1.993, 12.986, 7.687], [2.249, 3.606, 7.164], [2.249, 11.038, 7.164], [5.81, 0.164, 7.158], [5.81, 7.596, 7.158], [4.001, 7.247, 7.718], [4.001, 14.679, 7.718], [4.058, 3.915, 7.767], [4.058, 11.347, 7.767], [5.695, 1.956, 7.661], [5.695, 9.389, 7.661], [6.216, 4.09, 9.584], [6.216, 11.522, 9.584], [1.895, 0.189, 9.588], [1.895, 7.621, 9.588], [6.154, 7.292, 9.467], [6.154, 14.724, 9.467], [1.942, 3.378, 9.484], [1.942, 10.81, 9.484], [2.492, 5.518, 11.187], [2.492, 12.951, 11.187], [4.108, 3.466, 11.165], [4.108, 10.898, 11.165], [4.07, 0.284, 11.188], [4.07, 7.716, 11.188], [2.287, 7.246, 11.736], [2.287, 14.679, 11.736], [5.888, 3.876, 11.767], [5.888, 11.308, 11.767], [6.212, 1.935, 11.24], [6.212, 9.367, 11.24], [5.605, 5.664, 11.728], [5.605, 13.096, 11.728], [5.929, 0.155, 11.164], [5.929, 7.587, 11.164], [2.243, 3.537, 11.184], [2.243, 10.969, 11.184], [0.48, 4.001, 11.773], [0.48, 11.433, 11.773], [0.415, 7.172, 11.783], [0.415, 14.605, 11.783], [2.046, 1.812, 11.741], [2.046, 9.245, 11.741], [2.609, 7.055, 13.41], [2.609, 14.488, 13.41], [5.633, 3.508, 13.427], [5.633, 10.941, 13.427], [2.61, 3.924, 13.506], [2.61, 11.356, 13.506], [5.634, 0.377, 13.523], [5.634, 7.81, 13.523], [6.185, 5.568, 15.209], [6.173, 13.003, 15.221], [0.556, 0.211, 15.156], [0.578, 7.641, 15.082], [0.463, 3.403, 15.128], [0.461, 10.847, 15.131], [5.957, 3.826, 15.656], [5.955, 11.259, 15.68], [2.361, 7.26, 15.65], [2.341, 14.693, 15.68], [2.618, 1.742, 15.22], [2.624, 9.191, 15.217], [2.05, 5.482, 15.647], [2.042, 12.919, 15.638], [2.317, 3.543, 15.145], [2.315, 10.982, 15.148], [5.969, 0.136, 15.178], [5.998, 7.573, 15.171], [4.198, 7.123, 15.739], [4.178, 14.552, 15.737], [4.124, 3.91, 15.746], [4.116, 11.339, 15.778], [5.763, 1.86, 15.749], [5.781, 9.292, 15.759], [6.251, 3.929, 17.443], [6.262, 11.377, 17.456], [2.118, 0.069, 17.465], [2.108, 7.567, 17.402], [6.514, 7.172, 17.297], [6.354, 14.616, 17.354], [2.001, 3.386, 17.285], [1.908, 10.887, 17.344], [2.588, 5.507, 19.036], [2.532, 12.934, 19.277], [4.168, 3.486, 19.198], [4.137, 10.931, 19.016], [4.232, 0.18, 19.197], [4.303, 7.628, 18.942], [2.524, 7.35, 19.396], [2.392, 14.801, 19.456], [6.012, 3.724, 19.428], [5.941, 11.131, 19.445], [6.259, 1.834, 19.238], [6.276, 9.256, 19.19], [5.804, 5.613, 19.507], [5.77, 13.006, 19.575], [6.089, -0.041, 19.039], [6.194, 7.39, 18.97], [2.301, 3.622, 18.96], [2.252, 11.042, 19.022], [0.627, 3.954, 19.68], [0.557, 11.302, 19.773], [0.608, 7.2, 19.727], [0.51, 14.617, 19.76], [2.173, 1.837, 19.51], [2.246, 9.263, 19.581], [2.993, 7.13, 21.149], [2.602, 14.841, 21.343], [5.89, 3.601, 21.312], [5.5, 10.825, 21.262], [7.188, 2.89, 22.62], [2.309, 2.931, 22.713], [0.949, 5.03, 22.729], [4.715, 2.914, 22.648], [3.34, 5.016, 22.736], [1.93, 7.184, 22.698], [0.619, 9.276, 22.734], [5.787, 5.057, 22.637], [4.389, 7.178, 22.56], [3.018, 9.321, 22.734], [1.69, 11.371, 22.663], [0.274, 13.542, 22.723], [6.815, 7.169, 22.659], [5.49, 9.282, 22.59], [4.108, 11.414, 22.569], [2.725, 13.463, 22.645], [1.313, 0.796, 22.626], [6.59, 11.425, 22.697], [5.16, 13.536, 22.732], [3.788, 0.774, 22.645], [6.192, 0.742, 22.686], [7.447, 1.531, 24.612], [2.578, 1.526, 24.665], [1.17, 3.654, 24.671], [4.99, 1.53, 24.628], [3.611, 3.653, 24.667], [2.208, 5.781, 24.688], [0.829, 7.887, 24.664], [6.032, 3.655, 24.676], [4.648, 5.797, 24.633], [3.26, 7.902, 24.674], [1.872, 10.027, 24.687], [0.502, 12.14, 24.652], [7.048, 5.787, 24.658], [5.665, 7.921, 24.597], [4.305, 10.029, 24.652], [2.946, 12.136, 24.589], [1.544, 14.267, 24.671], [6.722, 10.019, 24.684], [5.35, 12.145, 24.678], [3.961, 14.268, 24.681], [6.391, 14.278, 24.687], [0.35, 0.146, 26.642], [2.776, 0.146, 26.642], [1.39, 2.269, 26.642], [5.201, 0.146, 26.642], [3.815, 2.269, 26.642], [2.429, 4.393, 26.642], [1.043, 6.516, 26.642], [6.241, 2.269, 26.642], [4.855, 4.393, 26.642], [3.469, 6.516, 26.642], [2.083, 8.64, 26.642], [0.697, 10.763, 26.642], [7.28, 4.393, 26.642], [5.894, 6.516, 26.642], [4.508, 8.64, 26.642], [3.122, 10.763, 26.642], [1.736, 12.887, 26.642], [6.934, 8.64, 26.642], [5.548, 10.763, 26.642], [4.162, 12.887, 26.642], [6.587, 12.887, 26.642], [7.396, 2.977, 28.643], [2.545, 2.977, 28.643], [1.159, 5.101, 28.643], [4.97, 2.977, 28.643], [3.584, 5.101, 28.643], [2.198, 7.224, 28.643], [0.812, 9.348, 28.643], [6.01, 5.101, 28.643], [4.624, 7.224, 28.643], [3.238, 9.348, 28.643], [1.852, 11.471, 28.643], [0.466, 13.595, 28.643], [7.049, 7.224, 28.643], [5.663, 9.348, 28.643], [4.277, 11.471, 28.643], [2.891, 13.595, 28.643], [1.505, 0.854, 28.643], [6.703, 11.471, 28.643], [5.317, 13.595, 28.643], [3.931, 0.854, 28.643], [6.356, 0.854, 28.643]]}, "structure_relaxed_by_DFT": {"cell_angstrom": [[7.277, 0.0, 0.0], [0.0, 14.865, 0.0], [0.0, 0.0, 34.143]], "elements": ["O", "O", "O", "O", "O", "O", "O", "O", "O", "O", "W", "W", "W", "W", "O", "O", "O", "O", "W", "W", "W", "W", "O", "O", "O", "O", "O", "O", "O", "O", "O", "O", "O", "O", "O", "O", "O", "O", "O", "O", "O", "O", "W", "W", "W", "W", "O", "O", "O", "O", "W", "W", "W", "W", "O", "O", "O", "O", "O", "O", "O", "O", "O", "O", "O", "O", "O", "O", "O", "O", "O", "O", "O", "O", "W", "W", "W", "W", "O", "O", "O", "O", "W", "W", "W", "W", "O", "O", "O", "O", "O", "O", "O", "O", "O", "O", "O", "O", "O", "O", "O", "O", "O", "O", "O", "O", "W", "W", "W", "W", "O", "O", "O", "O", "W", "W", "W", "W", "O", "O", "O", "O", "O", "O", "O", "O", "O", "O", "Ni", "Ni", "Ni", "Ni", "Ni", "Ni", "Ni", "Ni", "Ni", "Ni", "Ni", "Ni", "Ni", "Ni", "Ni", "Ni", "Ni", "Ni", "Ni", "Ni", "Ni", "Ni", "Ni", "Ni", "Ni", "Ni", "Ni", "Ni", "Ni", "Ni", "Ni", "Ni", "Ni", "Ni", "Ni", "Ni", "Ni", "Ni", "Ni", "Ni", "Ni", "Ni", "Ni", "Ni", "Ni", "Ni", "Ni", "Ni", "Ni", "Ni", "Ni", "Ni", "Ni", "Ni", "Ni", "Ni", "Ni", "Ni", "Ni", "Ni", "Ni", "Ni", "Ni", "Ni", "Ni", "Ni", "Ni", "Ni", "Ni", "Ni", "Ni", "Ni", "Ni", "Ni", "Ni", "Ni", "Ni", "Ni", "Ni", "Ni", "Ni", "Ni", "Ni", "Ni"], "positions_angstrom": [[2.496, 3.862, 5.516], [2.496, 11.294, 5.516], [5.544, 0.292, 5.5], [5.544, 7.724, 5.5], [6.014, 5.604, 7.262], [6.014, 13.036, 7.262], [0.443, 0.199, 7.166], [0.443, 7.631, 7.166], [0.349, 3.53, 7.195], [0.349, 10.962, 7.195], [5.916, 3.893, 7.898], [5.916, 11.325, 7.898], [2.147, 7.356, 7.901], [2.147, 14.789, 7.901], [2.436, 1.771, 7.266], [2.436, 9.203, 7.266], [1.993, 5.554, 7.687], [1.993, 12.986, 7.687], [2.249, 3.606, 7.164], [2.249, 11.038, 7.164], [5.81, 0.164, 7.158], [5.81, 7.596, 7.158], [4.001, 7.247, 7.718], [4.001, 14.679, 7.718], [4.058, 3.915, 7.767], [4.058, 11.347, 7.767], [5.695, 1.956, 7.661], [5.695, 9.389, 7.661], [6.216, 4.09, 9.584], [6.216, 11.522, 9.584], [1.895, 0.189, 9.588], [1.895, 7.621, 9.588], [6.154, 7.292, 9.467], [6.154, 14.724, 9.467], [1.942, 3.378, 9.484], [1.942, 10.81, 9.484], [2.492, 5.518, 11.187], [2.492, 12.951, 11.187], [4.108, 3.466, 11.165], [4.108, 10.898, 11.165], [4.07, 0.284, 11.188], [4.07, 7.716, 11.188], [2.287, 7.246, 11.736], [2.287, 14.679, 11.736], [5.888, 3.876, 11.767], [5.888, 11.308, 11.767], [6.212, 1.935, 11.24], [6.212, 9.367, 11.24], [5.605, 5.664, 11.728], [5.605, 13.096, 11.728], [5.929, 0.155, 11.164], [5.929, 7.587, 11.164], [2.243, 3.537, 11.184], [2.243, 10.969, 11.184], [0.48, 4.001, 11.773], [0.48, 11.433, 11.773], [0.415, 7.172, 11.783], [0.415, 14.605, 11.783], [2.046, 1.812, 11.741], [2.046, 9.245, 11.741], [2.609, 7.055, 13.41], [2.609, 14.488, 13.41], [5.633, 3.508, 13.427], [5.633, 10.941, 13.427], [2.61, 3.924, 13.506], [2.61, 11.356, 13.506], [5.634, 0.377, 13.523], [5.634, 7.81, 13.523], [6.189, 5.577, 15.182], [6.176, 13.011, 15.199], [0.553, 0.243, 15.144], [0.576, 7.678, 15.08], [0.48, 3.433, 15.121], [0.477, 10.875, 15.133], [5.99, 3.799, 15.676], [5.987, 11.232, 15.709], [2.342, 7.33, 15.68], [2.323, 14.76, 15.705], [2.623, 1.775, 15.239], [2.629, 9.221, 15.236], [2.052, 5.523, 15.652], [2.045, 12.957, 15.641], [2.348, 3.609, 15.165], [2.344, 11.046, 15.167], [5.958, 0.1, 15.178], [5.986, 7.537, 15.172], [4.187, 7.155, 15.752], [4.167, 14.583, 15.753], [4.14, 3.947, 15.759], [4.132, 11.374, 15.788], [5.766, 1.876, 15.74], [5.781, 9.311, 15.749], [6.306, 3.948, 17.442], [6.308, 11.402, 17.465], [2.078, 0.129, 17.475], [2.079, 7.628, 17.429], [6.508, 7.171, 17.28], [6.36, 14.608, 17.35], [1.998, 3.409, 17.296], [1.918, 10.904, 17.349], [2.622, 5.54, 19.02], [2.573, 12.959, 19.252], [4.192, 3.464, 19.152], [4.165, 10.904, 18.965], [4.236, 0.226, 19.149], [4.299, 7.672, 18.902], [2.486, 7.424, 19.418], [2.377, 14.875, 19.474], [6.048, 3.717, 19.441], [5.974, 11.127, 19.47], [6.306, 1.832, 19.237], [6.318, 9.26, 19.182], [5.787, 5.62, 19.489], [5.74, 13.012, 19.598], [6.076, -0.048, 19.035], [6.154, 7.393, 18.951], [2.339, 3.694, 18.961], [2.299, 11.11, 19.016], [0.644, 3.997, 19.694], [0.572, 11.34, 19.768], [0.608, 7.186, 19.716], [0.515, 14.588, 19.759], [2.158, 1.879, 19.542], [2.247, 9.307, 19.64], [3.054, 7.14, 21.124], [2.65, 14.84, 21.312], [5.863, 3.615, 21.274], [5.494, 10.798, 21.24], [7.21, 2.909, 22.657], [2.337, 2.958, 22.696], [0.979, 5.04, 22.709], [4.749, 2.912, 22.68], [3.382, 5.03, 22.731], [1.963, 7.191, 22.704], [0.645, 9.28, 22.719], [5.825, 5.052, 22.665], [4.415, 7.192, 22.569], [3.025, 9.335, 22.714], [1.685, 11.399, 22.684], [0.286, 13.546, 22.701], [6.847, 7.173, 22.672], [5.499, 9.283, 22.612], [4.1, 11.439, 22.593], [2.744, 13.475, 22.666], [1.311, 0.823, 22.649], [6.58, 11.434, 22.715], [5.185, 13.552, 22.711], [3.797, 0.789, 22.653], [6.202, 0.77, 22.715], [7.434, 1.519, 24.639], [2.571, 1.523, 24.671], [1.16, 3.646, 24.675], [4.973, 1.528, 24.652], [3.595, 3.656, 24.671], [2.202, 5.779, 24.694], [0.821, 7.89, 24.671], [6.02, 3.652, 24.699], [4.64, 5.794, 24.656], [3.255, 7.902, 24.679], [1.865, 10.019, 24.687], [0.484, 12.148, 24.659], [7.046, 5.78, 24.666], [5.652, 7.924, 24.609], [4.302, 10.027, 24.66], [2.935, 12.133, 24.622], [1.539, 14.268, 24.68], [6.716, 10.021, 24.698], [5.333, 12.144, 24.684], [3.947, 14.265, 24.691], [6.377, 14.266, 24.688], [0.316, 0.135, 26.668], [2.741, 0.135, 26.668], [1.355, 2.259, 26.668], [5.167, 0.135, 26.668], [3.781, 2.259, 26.668], [2.395, 4.382, 26.668], [1.009, 6.506, 26.668], [6.206, 2.259, 26.668], [4.82, 4.382, 26.668], [3.434, 6.506, 26.668], [2.048, 8.629, 26.668], [0.662, 10.753, 26.668], [7.246, 4.382, 26.668], [5.86, 6.506, 26.668], [4.474, 8.629, 26.668], [3.088, 10.753, 26.668], [1.702, 12.876, 26.668], [6.899, 8.629, 26.668], [5.513, 10.753, 26.668], [4.127, 12.876, 26.668], [6.553, 12.876, 26.668], [7.361, 2.966, 28.67], [2.51, 2.966, 28.67], [1.124, 5.09, 28.67], [4.936, 2.966, 28.67], [3.55, 5.09, 28.67], [2.164, 7.214, 28.67], [0.778, 9.337, 28.67], [5.975, 5.09, 28.67], [4.589, 7.214, 28.67], [3.203, 9.337, 28.67], [1.817, 11.46, 28.67], [0.431, 13.584, 28.67], [7.015, 7.214, 28.67], [5.629, 9.337, 28.67], [4.243, 11.46, 28.67], [2.857, 13.584, 28.67], [1.471, 0.843, 28.67], [6.668, 11.46, 28.67], [5.282, 13.584, 28.67], [3.896, 0.843, 28.67], [6.322, 0.843, 28.67]]}, "run_times": ["search of a film's placings with PET-MAD (212 atoms): 481 s on 16 vCPUs (Intel Xeon).", "r²SCAN+rVV10 relaxation of a slab (212 atoms): 2,149 s on 60 vCPUs (AMD EPYC).", "r²SCAN+rVV10 relaxation of a slab, 4 runs (84 to 128 atoms): 92 to 1,570 s each on 16 vCPUs (AMD EPYC).", "r²SCAN+rVV10 levels of a slab (212 atoms): 640 s on 60 vCPUs (Intel Xeon)."]}